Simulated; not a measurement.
{"series": "Knocking Ga, kicked with one shared ligand, off a rearranged form of bare β-Ga₂O₃(010), along the normal, after a modification (1 in the cell, or 0.7 per nm²)", "what_changes": "the modifier, and with it the site", "about": "These values are gathered from the members' own records, and the series may have further members that aren't given here. A pair of members is compared in the methods that have both. The methods disagree on it if two put it in opposite orders, each by more than any stated margin, and it's otherwise too close to tell if one is within that margin. Signs are counted likewise. A percentage is null where the mean size is within the margin. Agreement between methods doesn't show that they're right.", "quantities": [{"quantity": "the least kick that takes it off, in eV", "methods_and_checks": ["Molecular dynamics in r²SCAN in VASP, on few k-points, with each threshold found to within 3%. Where surfaces are compared, each has one site, chosen for its few bonds to the host, and beside a foreign atom if any is. It needn't be the easiest site. A group's atoms all get the same velocity, and the threshold for a recoil of just one of them could be quite different. A sample was searched again in other functionals. Three thresholds in r²SCAN were checked against electron-beam damage. A threshold's largest part is the energy to free an atom, which was checked by 24 elements' cohesive energies, without zero-point or spin–orbit terms. In r²SCAN those are a mean of 0.36 eV (6%) off, and the differences between elements 0.51 eV (25%), of which 94% have the right sign. The three thresholds meet the marks that were set beforehand, and those differences miss theirs, of 20%. Neither check has a surface of this sort, so it's unchecked."], "members": [{"member": "O replaced by 2 Cl: GaCl from atom 107, with 4 bonds to Ga and O", "note": "GaClO leaves. After a weaker kick it comes back while moving fast sideways, and might then bounce off. Its own record lists doubts.", "r²SCAN": 10.0}, {"member": "O replaced by 2 F: GaF from atom 108, with 4 bonds to Ga and O", "note": "Its own record lists doubts.", "r²SCAN": 15.8}]}, {"quantity": "the frozen removal energy, in eV", "methods_and_checks": ["In VASP, on few k-points. The energy to take the kicked atoms far away with every atom frozen, theirs and the slab's, as single points on the r²SCAN structure. The slab and the free atoms are each neutral, and each the lowest that a few starting spins led to. The other methods start from r²SCAN's electronic states, and only rVV10 has long-range dispersion. Nothing relaxes, so it's more than a desorption energy. It can't be measured."], "members": [{"member": "O replaced by 2 Cl: GaCl from atom 107, with 4 bonds to Ga and O", "note": "Its own record lists doubts.", "r²SCAN": 7.67, "r²SCAN+rVV10": 7.96, "PBEsol": 7.85, "RPBE": 6.19, "HSE06": 7.61}, {"member": "O replaced by 2 F: GaF from atom 108, with 4 bonds to Ga and O", "note": "Its own record lists doubts.", "r²SCAN": 9.05, "r²SCAN+rVV10": 9.3, "PBEsol": 9.21, "RPBE": 7.36, "HSE06": 8.89}], "agreement": {"margin": 0.1, "all methods": {"on_each_member's_sign": {"agree": 2, "disagree": 0}, "on_each_pair's_order": {"agree": 1, "disagree": 0}}, "r²SCAN+rVV10 against r²SCAN": {"on_each_member's_sign": {"agree": 2, "disagree": 0}, "on_each_pair's_order": {"agree": 1, "disagree": 0}, "mean_difference": 0.27, "mean_absolute_difference_as_percent_of_the_mean_size": 3.2, "mean_absolute_difference_in_changes_between_members_as_percent_of_their_mean_size": 2.9}, "PBEsol against r²SCAN": {"on_each_member's_sign": {"agree": 2, "disagree": 0}, "on_each_pair's_order": {"agree": 1, "disagree": 0}, "mean_difference": 0.17, "mean_absolute_difference_as_percent_of_the_mean_size": 2.0, "mean_absolute_difference_in_changes_between_members_as_percent_of_their_mean_size": 1.4}, "RPBE against r²SCAN": {"on_each_member's_sign": {"agree": 2, "disagree": 0}, "on_each_pair's_order": {"agree": 1, "disagree": 0}, "mean_difference": -1.58, "mean_absolute_difference_as_percent_of_the_mean_size": 19.0, "mean_absolute_difference_in_changes_between_members_as_percent_of_their_mean_size": 15.2}, "HSE06 against r²SCAN": {"on_each_member's_sign": {"agree": 2, "disagree": 0}, "on_each_pair's_order": {"agree": 1, "disagree": 0}, "mean_difference": -0.11, "mean_absolute_difference_as_percent_of_the_mean_size": 1.3, "mean_absolute_difference_in_changes_between_members_as_percent_of_their_mean_size": 7.2}}}]}